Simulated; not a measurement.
{"formula": "Fe4NiGa2", "space_group": "R-3m", "property": "band gap", "method": {"name": "HSE06, without phonons or spin–orbit coupling", "program": "dft", "known_error": "In our tests HSE06 closed several narrow gaps, of up to 0.3 eV, and an optical one of 0.75 eV. A zero can also be false where the real crystal has a lower symmetry."}, "notes": ["The remaining notes are on the crystal's structure and ground state.", "r²SCAN puts the magnetic metals Cr, Fe and Co too low in energy beside many of their compounds, so one that has been made can seem unstable, most of all where that element is among its competing phases.", "r²SCAN can give a metal moments that are too large, or that the real one lacks, and can choose the wrong order."], "caution": "The crystal's structure or ground state is in some doubt; see the notes after the results.", "values": {"band_gap_eV": 0.0}, "structure": {"cell": {"a": 4.062, "c": 17.715}, "sites": [["Fe", "6c", 0, 0, 0.1399], ["Fe", "6c", 0, 0, 0.4322], ["Ni", "3a", 0, 0, 0], ["Ga", "6c", 0, 0, 0.2825]], "relaxed_in": "r²SCAN", "starting_structure": "a calculated one from the Alexandria database"}, "ground_state": {"method": "r²SCAN", "program": "dft", "energy_above_hull_meV_per_atom": 43, "band_gap_eV": 0.0, "magnetic_order": "antiferromagnetic", "kind_of_order_is_decided_in_this_method": false}, "notes_on_the_results": {"notes": ["The remaining notes are on the crystal's structure and ground state.", "The magnetic order is undecided, since the lowest states are too close to rank with confidence."]}, "run_times": {"this_property": ["HSE06 single point with band energies (14 atoms, 100 k-points, bands at 7 k-points, spin-polarised): 2.5 min on 16 vCPUs (Intel Xeon).", "HSE06 single point (14 atoms, 100 k-points, spin-polarised): 1.9 min on 16 vCPUs (Intel Xeon).", "Together these used 71 vCPU-minutes."]}}